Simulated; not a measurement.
{"formula": "DyCoO3", "space_group": "Pnma", "property": "electric field gradients and quadrupole couplings", "method": {"name": "r²SCAN+U (U = 2.3 eV on Co)", "program": "our DFT code", "known_error": "In our tests on 74 crystals, none a known magnet or with a U, 83 quadrupole couplings lay typically 10% from the measured ones, but small ones can be far off, and in four salts with nearly degenerate d orbitals Fe's Mössbauer splittings were mostly 1.6 to 3 times too large."}, "notes": ["The gradients are for atoms at rest. Vzz is the tensor's principal value of largest size. A coupling is the size of eQVzz/h, for the isotope's tabulated quadrupole moment Q (Stone, IAEA, INDC(NDS)-0833, 2021). A site's number counts its element's sites in the structure's order.", "Any hyperfine field from the 4f moments of Dy is left out.", "The remaining notes are on the crystal's structure and ground state.", "Dy is calculated as trivalent, with its 4f electrons held in the core, so their moment and levels are left out. Its PAW file is pslibrary's, regenerated with an added f projector that was set by agreement with VASP.", "In a compound of low-spin Fe, Co or Ni without moments, the gap in r²SCAN+U can be too wide as well as too narrow."], "caution": "Some of these results are doubtful; see the notes after them.", "values": {"sites": {"Dy": {"Vzz_1e21_V_per_m2": null}, "Co": {"Vzz_1e21_V_per_m2": -1.49, "asymmetry": 0.96, "Vzz_axis": "at 14° to its shortest bond (to O)", "isotope": "59Co", "quadrupole_coupling_size_MHz": 15.1, "highest_NQR_line_MHz": 2.92}, "O1": {"Vzz_1e21_V_per_m2": 9.86, "asymmetry": 0.33, "isotope": "17O", "quadrupole_coupling_size_MHz": 6.11, "highest_NQR_line_MHz": 1.79}, "O2": {"Vzz_1e21_V_per_m2": 10.0, "asymmetry": 0.07, "isotope": "17O", "quadrupole_coupling_size_MHz": 6.2, "highest_NQR_line_MHz": 1.86}}}, "structure": {"cell": {"a": 5.402, "b": 7.362, "c": 5.132}, "sites": [["Dy", "4c", 0.0687, 0.25, 0.4818], ["Co", "4a", 0, 0, 0], ["O", "4c", 0.4749, 0.25, 0.5963], ["O", "8d", 0.2004, 0.5489, 0.6955]], "relaxed_in": "r²SCAN+U (U = 2.3 eV on Co)", "starting_structure": "a measured one from the Crystallography Open Database"}, "ground_state": {"method": "r²SCAN+U", "program": "our DFT code", "energy_above_hull_meV_per_atom": 0, "magnetic_order_without_4f_moments": "none"}, "notes_on_the_results": {"notes": ["In 10²¹ V/m², Vzz comes out as −13.3 (asymmetry 0.11) at Dy. That isn't given as a value, since the 4f electrons are frozen as a round shell, which leaves out their own gradient.", "By Löwdin's projections, Co's d orbitals hold 7.26 electrons, and dxy + dx²−y² − (dxz + dyz)/2 − dz² is −0.01, with z along the axis of Vzz. These counts move charge from anions to cations, so they compare only between sites with like neighbours, and to about 0.03 electron. A positive imbalance makes Vzz more positive, but uneven p orbitals, which aren't counted, often outweigh it.", "Where the asymmetry is near 1, Vzz's sign and axis say little.", "The remaining notes are on the crystal's structure and ground state.", "Learned potentials relaxed some other structures of this formula and put them higher, and DFT didn't calculate them, so one may still be lower."]}, "run_times": {"this_property": ["Our DFT code, r²SCAN+U single point with electric field gradients (20 atoms, 200 k-points): 30 s on 4 vCPUs (AMD EPYC).", "Our DFT code, r²SCAN+U single point (20 atoms, 200 k-points): 40 s on 4 vCPUs (AMD EPYC).", "Together these used 4.7 vCPU-minutes."]}}